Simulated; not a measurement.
{"formula": "NaAlP2O7", "space_group": "P2_1/c", "property": "Bader charges", "method": {"name": "r²SCAN, with Bader's analysis of the density", "program": "our DFT code", "known_error": "In our tests on over 100 crystals, our DFT code's and VASP's mean charges of an element differed by 0.01 e in the median, and by about 0.3 e at most, in perchlorates, where our DFT code's match a calculation with all the electrons."}, "notes": ["A Bader charge is not an oxidation state: in a salt it's usually smaller, and in an alloy it also counts how the atoms share the space.", "Our own script averages the atoms' charges, and gives any maximum of the density on a bond between two like atoms of a non-metal or metalloid to those atoms.", "The remaining notes are on the crystal's structure and ground state.", "The gap in r²SCAN is typically 20 to 30% too narrow, by our tests."], "structure": {"cell": {"a": 7.209, "b": 7.679, "c": 9.326, "beta": 111.75}, "sites": [["Na", "4e", 0.2091, 0.0248, 0.2033], ["Al", "4e", 0.2395, 0.0098, 0.7529], ["P", "4e", 0.1708, 0.7925, 0.4546], ["P", "4e", 0.4267, 0.2454, 0.0479], ["O", "4e", 0.0242, 0.5837, 0.8444], ["O", "4e", 0.1426, 0.6037, 0.3993], ["O", "4e", 0.1876, 0.6947, 0.1209], ["O", "4e", 0.3067, 0.2095, 0.8794], ["O", "4e", 0.3134, 0.136, 0.6136], ["O", "4e", 0.3779, 0.6453, 0.9411], ["O", "4e", 0.5002, 0.5814, 0.3559]], "relaxed_in": "r²SCAN", "starting_structure": "a measured one from the Crystallography Open Database"}, "values": {"mean_charges_e": {"Na": 0.9, "Al": 2.63, "P": 3.9, "O": -1.62}, "mean_basin_volumes_Å3": {"Na": 8.6, "Al": 3.2, "P": 2.7, "O": 14.7}}, "ground_state": {"method": "r²SCAN", "program": "our DFT code", "energy_above_hull_meV_per_atom": 0, "magnetic_order": "none"}, "run_times": {"this_property": ["Our DFT code, r²SCAN single point with Bader charges (44 atoms, 80 k-points): 37 s on 16 vCPUs (AMD EPYC)."]}}